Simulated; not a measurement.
{"material": "amorphous Tb₀.₉B₀.₁O₁.₅ on 4H-SiC", "family": "amorphous insulators on GaN and silicon carbide", "design": {"channel": "4H-SiC", "host": "Tb", "guest": "B", "share": 0.1, "nitrogen": 0}, "what": "one periodic stack of amorphous Tb₀.₉B₀.₁O₁.₅ and 4H-SiC(0001), with two interfaces", "formula": "Tb34B4C120H24O69Si120", "method": "Quenched from the melt with the learned potential PET-MAD, and partly relaxed in r²SCAN (our DFT code) with the channel's inner planes held. The barriers use this stack's line-up, HSE06 edges for the channel, and dielectric-dependent PBE0 edges for the vibrating glass. The channel is two mirrored halves, whose backs are capped with hydrogen and face each other across a gap.", "check_against_measurements": {"summary": "Barriers for holes were compared with 18 photoemission values from three groups, mostly of simple oxides on GaN. A change of insulator within one group's values was 0.63 eV off, against 1.03 eV for predicting no change, but among the metal oxides alone it was hardly better than predicting no change. Barriers for electrons failed the same check (1.6 eV off, no better than no change), and oxynitrides, the interface's own dipole and the other properties are unchecked.", "properties": {"barrier for holes": {"bar": "missed, with an error in a change of 0.63 eV, where 0.5 was allowed and predicting no change gives 1.03", "least_change_taken_as_resolved": "0.65 eV"}}, "failed": {"barrier for electrons": "an error in a change of 1.63 eV, against a bar of 0.50 and 1.60 for predicting no change"}}, "known_limit": "Against 12 measured cases on GaN and SiC, ten of this method's conduction edges were within about 0.8 eV, as often high as low. MgO's was about 3 eV too low, and that of an oxide of Al and Ti 1.5 eV too high. So a change in the barrier for electrons between insulators was no better than predicting none. Where our DFT code holds a lanthanide's 4f shell in the core, it uses pslibrary's PAW files with an added f projector. That projector was set by agreement with VASP, so a repeat in VASP isn't wholly independent.", "caveats": ["The learned potential treated Tb as Y. DFT has Tb with its 4f shell in the core, so the edges leave out any 4f levels.", "By our own rule, a cell is partly crystallised if its cations' strongest Bragg peak is over half a perfect crystal's. Glassy ones have 0.15 to 0.4 of it, and some lie between.", "The hybrid's gaps of these glasses can miss those of real films by about 2 eV either way. Silica's is 9.9 eV against a measured 8.9 (Afanas'ev and Stesmans, 2000), and MgO's barriers on GaN are 2.3 eV for holes and 0.1 for electrons, against a measured 1.2 and 2.8 (Supardan and colleagues, 2019)."], "quench_ps": 13.8, "partly_crystallised": false, "strongest_bragg_peak_of_the_cations": 0.279, "barriers_ev": {"electrons": -0.113, "holes": 2.719}, "r2scan_gap_at_one_k_point_ev": 2.439, "largest_force_left_ev_angstrom": 0.043, "structure_from_learned_potential": {"lattice_angstrom": [[9.228, 5.328, 0.0], [-9.228, 5.328, 0.0], [0.0, 0.0, 44.908]], "sites_fractional": [["Si", 0.0009, 0.5031, 0.6094], ["Si", 0.1681, 0.8364, 0.6094], ["Si", 0.0026, 0.002, 0.6104], ["Si", 0.1684, 0.334, 0.6112], ["Si", 0.3305, 0.6678, 0.6113], ["Si", 0.3365, 0.1703, 0.611], ["Si", 0.5025, 0.5043, 0.6101], ["Si", 0.6667, 0.8348, 0.6096], ["Si", 0.5036, 0.0024, 0.6109], ["Si", 0.6694, 0.3351, 0.6121], ["Si", 0.8362, 0.6692, 0.6101], ["Si", 0.8375, 0.1693, 0.6111], ["C", 0.1672, 0.6693, 0.5959], ["C", 0.3368, 0.0035, 0.5968], ["C", 0.1693, 0.1683, 0.5966], ["C", 0.3337, 0.502, 0.5969], ["C", 0.4991, 0.8341, 0.5966], ["C", 0.5025, 0.336, 0.597], ["C", 0.6692, 0.6693, 0.5961], ["C", 0.8352, 0.002, 0.5966], ["C", 0.6698, 0.1687, 0.5971], ["C", 0.8332, 0.501, 0.5964], ["C", 0.0018, 0.8358, 0.5958], ["C", 0.0024, 0.3355, 0.5966], ["Si", 0.1669, 0.667, 0.5541], ["Si", 0.3341, 0.0008, 0.5544], ["Si", 0.1672, 0.167, 0.5545], ["Si", 0.3331, 0.5002, 0.5546], ["Si", 0.4995, 0.8334, 0.5544], ["Si", 0.5004, 0.3337, 0.5547], ["Si", 0.6671, 0.667, 0.5541], ["Si", 0.8336, 0.0004, 0.5544], ["Si", 0.6673, 0.1671, 0.5547], ["Si", 0.8328, 0.4998, 0.5544], ["Si", 0.0001, 0.8337, 0.5541], ["Si", 0.0003, 0.3335, 0.5544], ["C", 0.1667, 0.5, 0.5403], ["C", 0.3333, 0.8333, 0.5403], ["C", 0.1667, 1.0, 0.5403], ["C", 0.3333, 0.3333, 0.5403], ["C", 0.5, 0.6667, 0.5403], ["C", 0.5, 0.1667, 0.5403], ["C", 0.6667, 0.5, 0.5403], ["C", 0.8333, 0.8333, 0.5403], ["C", 0.6667, 1.0, 0.5403], ["C", 0.8333, 0.3333, 0.5403], ["C", 0.0, 0.6667, 0.5403], ["C", 0.0, 0.1667, 0.5403], ["Si", 0.1667, 0.5, 0.4981], ["Si", 0.3333, 0.8333, 0.4981], ["Si", 0.1667, 1.0, 0.4981], ["Si", 0.3333, 0.3333, 0.4981], ["Si", 0.5, 0.6667, 0.4981], ["Si", 0.5, 0.1667, 0.4981], ["Si", 0.6667, 0.5, 0.4981], ["Si", 0.8333, 0.8333, 0.4981], ["Si", 0.6667, 1.0, 0.4981], ["Si", 0.8333, 0.3333, 0.4981], ["Si", 0.0, 0.6667, 0.4981], ["Si", 0.0, 0.1667, 0.4981], ["C", 0.1667, 0.6667, 0.4841], ["C", 0.3333, 0.0, 0.4841], ["C", 0.1667, 0.1667, 0.4841], ["C", 0.3333, 0.5, 0.4841], ["C", 0.5, 0.8333, 0.4841], ["C", 0.5, 0.3333, 0.4841], ["C", 0.6667, 0.6667, 0.4841], ["C", 0.8333, 0.0, 0.4841], ["C", 0.6667, 0.1667, 0.4841], ["C", 0.8333, 0.5, 0.4841], ["C", 0.0, 0.8333, 0.4841], ["C", 0.0, 0.3333, 0.4841], ["Si", 0.1667, 0.6667, 0.442], ["Si", 0.3333, 0.0, 0.442], ["Si", 0.1667, 0.1667, 0.442], ["Si", 0.3333, 0.5, 0.442], ["Si", 0.5, 0.8333, 0.442], ["Si", 0.5, 0.3333, 0.442], ["Si", 0.6667, 0.6667, 0.442], ["Si", 0.8333, 0.0, 0.442], ["Si", 0.6667, 0.1667, 0.442], ["Si", 0.8333, 0.5, 0.442], ["Si", 0.0, 0.8333, 0.442], ["Si", 0.0, 0.3333, 0.442], ["C", 1.0, 0.5, 0.4281], ["C", 0.1667, 0.8333, 0.4281], ["C", 0.0, 0.0, 0.4281], ["C", 0.1667, 0.3333, 0.4281], ["C", 0.3333, 0.6667, 0.4281], ["C", 0.3333, 0.1667, 0.4281], ["C", 0.5, 0.5, 0.4281], ["C", 0.6667, 0.8333, 0.4281], ["C", 0.5, 1.0, 0.4281], ["C", 0.6667, 0.3333, 0.4281], ["C", 0.8333, 0.6667, 0.4281], ["C", 0.8333, 0.1667, 0.4281], ["Si", 1.0, 0.5, 0.386], ["Si", 0.1667, 0.8333, 0.386], ["Si", 0.0, 0.0, 0.386], ["Si", 0.1667, 0.3333, 0.386], ["Si", 0.3333, 0.6667, 0.386], ["Si", 0.3333, 0.1667, 0.386], ["Si", 0.5, 0.5, 0.386], ["Si", 0.6667, 0.8333, 0.386], ["Si", 0.5, 1.0, 0.386], ["Si", 0.6667, 0.3333, 0.386], ["Si", 0.8333, 0.6667, 0.386], ["Si", 0.8333, 0.1667, 0.386], ["C", 0.1667, 0.6667, 0.3719], ["C", 0.3333, 0.0, 0.3719], ["C", 0.1667, 0.1667, 0.3719], ["C", 0.3333, 0.5, 0.3719], ["C", 0.5, 0.8333, 0.3719], ["C", 0.5, 0.3333, 0.3719], ["C", 0.6667, 0.6667, 0.3719], ["C", 0.8333, 0.0, 0.3719], ["C", 0.6667, 0.1667, 0.3719], ["C", 0.8333, 0.5, 0.3719], ["C", 0.0, 0.8333, 0.3719], ["C", 0.0, 0.3333, 0.3719], ["H", 0.1667, 0.6667, 0.3481], ["H", 0.3333, 0.0, 0.3481], ["H", 0.1667, 0.1667, 0.3481], ["H", 0.3333, 0.5, 0.3481], ["H", 0.5, 0.8333, 0.3481], ["H", 0.5, 0.3333, 0.3481], ["H", 0.6667, 0.6667, 0.3481], ["H", 0.8333, 0.0, 0.3481], ["H", 0.6667, 0.1667, 0.3481], ["H", 0.8333, 0.5, 0.3481], ["H", 0.0, 0.8333, 0.3481], ["H", 0.0, 0.3333, 0.3481], ["Si", 0.0016, 0.502, 0.0004], ["Si", 0.1689, 0.8465, 0.0009], ["Si", 0.9918, 0.9957, 0.0014], ["Si", 0.1625, 0.3272, 0.9999], ["Si", 0.331, 0.6703, 0.0001], ["Si", 0.3427, 0.1723, 0.9997], ["Si", 0.499, 0.5024, 0.9986], ["Si", 0.6617, 0.833, 0.9988], ["Si", 0.5016, 0.0044, 0.9995], ["Si", 0.6712, 0.3354, 0.9986], ["Si", 0.8359, 0.6684, 0.9987], ["Si", 0.8319, 0.1654, 0.9998], ["C", 0.166, 0.6725, 0.0134], ["C", 0.3376, 0.006, 0.0146], ["C", 0.1673, 0.1632, 0.0132], ["C", 0.3306, 0.5, 0.0128], ["C", 0.4981, 0.8345, 0.0138], ["C", 0.5052, 0.3391, 0.0133], ["C", 0.6669, 0.6676, 0.0125], ["C", 0.8281, 0.9986, 0.0144], ["C", 0.6678, 0.1695, 0.0138], ["C", 0.8346, 0.5018, 0.0133], ["C", 0.9973, 0.8333, 0.0149], ["C", 0.0001, 0.3338, 0.0139], ["Si", 0.1666, 0.6678, 0.0559], ["Si", 0.3343, 0.0013, 0.0562], ["Si", 0.167, 0.1658, 0.0558], ["Si", 0.333, 0.5, 0.0556], ["Si", 0.4999, 0.8337, 0.0558], ["Si", 0.5012, 0.3345, 0.0556], ["Si", 0.6668, 0.6667, 0.0553], ["Si", 0.8318, 0.9994, 0.0561], ["Si", 0.6668, 0.1673, 0.0558], ["Si", 0.8332, 0.5002, 0.0557], ["Si", 0.9991, 0.8329, 0.0564], ["Si", 1.0, 0.3333, 0.056], ["C", 0.1667, 0.5, 0.07], ["C", 0.3333, 0.8333, 0.07], ["C", 0.1667, 1.0, 0.07], ["C", 0.3333, 0.3333, 0.07], ["C", 0.5, 0.6667, 0.07], ["C", 0.5, 0.1667, 0.07], ["C", 0.6667, 0.5, 0.07], ["C", 0.8333, 0.8333, 0.07], ["C", 0.6667, 1.0, 0.07], ["C", 0.8333, 0.3333, 0.07], ["C", 0.0, 0.6667, 0.07], ["C", 0.0, 0.1667, 0.07], ["Si", 0.1667, 0.5, 0.1121], ["Si", 0.3333, 0.8333, 0.1121], ["Si", 0.1667, 1.0, 0.1121], ["Si", 0.3333, 0.3333, 0.1121], ["Si", 0.5, 0.6667, 0.1121], ["Si", 0.5, 0.1667, 0.1121], ["Si", 0.6667, 0.5, 0.1121], ["Si", 0.8333, 0.8333, 0.1121], ["Si", 0.6667, 1.0, 0.1121], ["Si", 0.8333, 0.3333, 0.1121], ["Si", 0.0, 0.6667, 0.1121], ["Si", 0.0, 0.1667, 0.1121], ["C", 0.1667, 0.6667, 0.1262], ["C", 0.3333, 0.0, 0.1262], ["C", 0.1667, 0.1667, 0.1262], ["C", 0.3333, 0.5, 0.1262], ["C", 0.5, 0.8333, 0.1262], ["C", 0.5, 0.3333, 0.1262], ["C", 0.6667, 0.6667, 0.1262], ["C", 0.8333, 0.0, 0.1262], ["C", 0.6667, 0.1667, 0.1262], ["C", 0.8333, 0.5, 0.1262], ["C", 0.0, 0.8333, 0.1262], ["C", 0.0, 0.3333, 0.1262], ["Si", 0.1667, 0.6667, 0.1682], ["Si", 0.3333, 0.0, 0.1682], ["Si", 0.1667, 0.1667, 0.1682], ["Si", 0.3333, 0.5, 0.1682], ["Si", 0.5, 0.8333, 0.1682], ["Si", 0.5, 0.3333, 0.1682], ["Si", 0.6667, 0.6667, 0.1682], ["Si", 0.8333, 0.0, 0.1682], ["Si", 0.6667, 0.1667, 0.1682], ["Si", 0.8333, 0.5, 0.1682], ["Si", 0.0, 0.8333, 0.1682], ["Si", 0.0, 0.3333, 0.1682], ["C", 1.0, 0.5, 0.1821], ["C", 0.1667, 0.8333, 0.1821], ["C", 0.0, 0.0, 0.1821], ["C", 0.1667, 0.3333, 0.1821], ["C", 0.3333, 0.6667, 0.1821], ["C", 0.3333, 0.1667, 0.1821], ["C", 0.5, 0.5, 0.1821], ["C", 0.6667, 0.8333, 0.1821], ["C", 0.5, 1.0, 0.1821], ["C", 0.6667, 0.3333, 0.1821], ["C", 0.8333, 0.6667, 0.1821], ["C", 0.8333, 0.1667, 0.1821], ["Si", 1.0, 0.5, 0.2243], ["Si", 0.1667, 0.8333, 0.2243], ["Si", 0.0, 0.0, 0.2243], ["Si", 0.1667, 0.3333, 0.2243], ["Si", 0.3333, 0.6667, 0.2243], ["Si", 0.3333, 0.1667, 0.2243], ["Si", 0.5, 0.5, 0.2243], ["Si", 0.6667, 0.8333, 0.2243], ["Si", 0.5, 1.0, 0.2243], ["Si", 0.6667, 0.3333, 0.2243], ["Si", 0.8333, 0.6667, 0.2243], ["Si", 0.8333, 0.1667, 0.2243], ["C", 0.1667, 0.6667, 0.2383], ["C", 0.3333, 0.0, 0.2383], ["C", 0.1667, 0.1667, 0.2383], ["C", 0.3333, 0.5, 0.2383], ["C", 0.5, 0.8333, 0.2383], ["C", 0.5, 0.3333, 0.2383], ["C", 0.6667, 0.6667, 0.2383], ["C", 0.8333, 0.0, 0.2383], ["C", 0.6667, 0.1667, 0.2383], ["C", 0.8333, 0.5, 0.2383], ["C", 0.0, 0.8333, 0.2383], ["C", 0.0, 0.3333, 0.2383], ["H", 0.1667, 0.6667, 0.2621], ["H", 0.3333, 0.0, 0.2621], ["H", 0.1667, 0.1667, 0.2621], ["H", 0.3333, 0.5, 0.2621], ["H", 0.5, 0.8333, 0.2621], ["H", 0.5, 0.3333, 0.2621], ["H", 0.6667, 0.6667, 0.2621], ["H", 0.8333, 0.0, 0.2621], ["H", 0.6667, 0.1667, 0.2621], ["H", 0.8333, 0.5, 0.2621], ["H", 0.0, 0.8333, 0.2621], ["H", 0.0, 0.3333, 0.2621], ["O", 0.1588, 0.9817, 0.7743], ["O", 0.8036, 0.1673, 0.8923], ["O", 0.6821, 0.3405, 0.9615], ["O", 0.1543, 0.3056, 0.9635], ["Tb", 0.8325, 0.8379, 0.6767], ["B", 0.7773, 0.5685, 0.8979], ["O", 0.9714, 0.9846, 0.9651], ["Tb", 0.8334, 0.465, 0.7335], ["Tb", 0.0301, 0.8833, 0.8602], ["O", 0.8041, 0.8004, 0.8413], ["O", 0.6602, 0.5917, 0.8993], ["Tb", 0.4809, 0.6701, 0.6768], ["O", 0.5835, 0.8578, 0.7998], ["O", 0.9825, 0.1525, 0.7805], ["O", 0.2982, 0.307, 0.9086], ["O", 0.8449, 0.1726, 0.6478], ["O", 0.351, 0.1671, 0.7055], ["O", 0.2569, 0.0019, 0.8228], ["Tb", 0.1847, 0.1841, 0.7993], ["O", 0.6677, 0.3342, 0.6484], ["Tb", 0.1982, 0.6401, 0.8721], ["O", 0.489, 0.4984, 0.9615], ["O", 0.0626, 0.5447, 0.7136], ["Tb", 0.3326, 0.9833, 0.678], ["O", 0.5474, 0.5454, 0.7951], ["O", 0.3865, 0.7244, 0.8415], ["O", 0.3228, 0.6674, 0.6476], ["O", 0.2552, 0.7997, 0.9072], ["O", 0.0309, 0.4148, 0.845], ["Tb", 0.5312, 0.3668, 0.932], ["O", 0.8532, 0.6677, 0.7083], ["B", 0.7264, 0.0246, 0.8847], ["O", 0.165, 0.8402, 0.7112], ["O", 0.3396, 0.9172, 0.7814], ["B", 0.7551, 0.2126, 0.7832], ["O", 0.0026, 0.5105, 0.6458], ["O", 0.6518, 0.1147, 0.7641], ["O", 0.2626, 0.3864, 0.773], ["O", 0.4108, 0.6543, 0.8999], ["O", 0.1649, 0.5779, 0.7783], ["Tb", 0.0116, 0.3621, 0.6778], ["Tb", 0.3763, 0.6127, 0.7976], ["Tb", 0.632, 0.8897, 0.7508], ["O", 0.4713, 0.9653, 0.7143], ["O", 0.0924, 0.4433, 0.906], ["Tb", 0.5055, 0.338, 0.8249], ["O", 0.6689, 0.8687, 0.7027], ["O", 0.8507, 0.6773, 0.9618], ["O", 0.8199, 0.2653, 0.7075], ["O", 0.3396, 0.1722, 0.6481], ["O", 0.1689, 0.8394, 0.646], ["O", 0.754, 0.4684, 0.8265], ["Tb", 0.826, 0.0019, 0.8135], ["O", 0.423, 0.2468, 0.7818], ["O", 0.0038, 0.0012, 0.647], ["Tb", 0.7738, 0.3038, 0.8556], ["O", 0.9869, 0.9908, 0.7075], ["Tb", 0.5789, 0.7321, 0.8675], ["Tb", 0.819, 0.8292, 0.9325], ["O", 0.8064, 0.8483, 0.7713], ["Tb", 0.0623, 0.3425, 0.7523], ["Tb", 0.163, 0.1173, 0.9388], ["O", 0.5078, 0.5147, 0.6466], ["Tb", 0.1331, 0.2897, 0.868], ["Tb", 0.2472, 0.7322, 0.741], ["Tb", 0.1589, 0.163, 0.682], ["Tb", 0.6793, 0.0664, 0.6826], ["O", 0.1323, 0.3114, 0.7098], ["O", 0.8343, 0.1661, 0.9638], ["Tb", 0.5289, 0.3657, 0.6792], ["O", 0.7487, 0.1717, 0.8125], ["O", 0.8475, 0.6785, 0.6465], ["Tb", 0.4604, 0.1288, 0.7453], ["O", 0.3115, 0.3573, 0.8372], ["O", 0.9218, 0.6431, 0.7709], ["O", 0.0042, 0.5045, 0.9635], ["O", 0.3243, 0.6721, 0.9631], ["O", 0.5009, 0.0067, 0.9637], ["O", 0.6621, 0.8329, 0.6462], ["O", 0.169, 0.8761, 0.9651], ["Tb", 0.4876, 0.9716, 0.8247], ["O", 0.1619, 0.3247, 0.6476], ["Tb", 0.9824, 0.8519, 0.7419], ["Tb", 0.2847, 0.4854, 0.9333], ["Tb", 0.4697, 0.8481, 0.9326], ["Tb", 0.4605, 0.443, 0.7495], ["Tb", 0.8673, 0.3223, 0.9331], ["O", 0.0758, 0.7137, 0.8429], ["Tb", 0.0177, 0.6746, 0.6771], ["O", 0.4766, 0.5079, 0.7044], ["O", 0.5073, 0.0045, 0.6479], ["O", 0.7503, 0.4251, 0.8999], ["Tb", 0.0684, 0.7009, 0.9365], ["O", 0.603, 0.3584, 0.7299], ["O", 0.8611, 0.3484, 0.7739], ["B", 0.2471, 0.9616, 0.7938], ["O", 0.0218, 0.9794, 0.9034], ["O", 0.65, 0.8267, 0.9623], ["O", 0.915, 0.6857, 0.8987], ["O", 0.4283, 0.6885, 0.7487], ["Tb", 0.7726, 0.6687, 0.8015], ["O", 0.6725, 0.9798, 0.8563], ["O", 0.5443, 0.1803, 0.8483], ["Tb", 0.9939, 0.5453, 0.8086], ["O", 0.3639, 0.1887, 0.9629], ["O", 0.0351, 0.0917, 0.8407], ["O", 0.6871, 0.91, 0.9041]]}, "structure_after_r2scan": {"lattice_angstrom": [[9.228, 5.328, 0.0], [-9.228, 5.328, 0.0], [0.0, 0.0, 44.908]], "sites_fractional": [["Si", 0.0003, 0.4993, 0.6088], ["Si", 0.165, 0.8327, 0.6091], ["Si", 0.0009, 0.9997, 0.61], ["Si", 0.1674, 0.3315, 0.6114], ["Si", 0.3303, 0.6672, 0.6114], ["Si", 0.3358, 0.1674, 0.6107], ["Si", 0.5035, 0.5019, 0.6101], ["Si", 0.6655, 0.8331, 0.6096], ["Si", 0.5027, 0.0008, 0.6103], ["Si", 0.6703, 0.3339, 0.6113], ["Si", 0.8359, 0.6659, 0.6093], ["Si", 0.8346, 0.165, 0.6103], ["C", 0.1665, 0.6669, 0.5959], ["C", 0.3349, 0.0002, 0.5969], ["C", 0.1687, 0.1665, 0.5967], ["C", 0.3338, 0.5006, 0.5975], ["C", 0.4986, 0.8326, 0.5965], ["C", 0.502, 0.3337, 0.5969], ["C", 0.6688, 0.6678, 0.5961], ["C", 0.8337, 0.999, 0.5962], ["C", 0.6685, 0.1667, 0.5966], ["C", 0.8339, 0.4991, 0.5958], ["C", 0.0005, 0.834, 0.5955], ["C", 0.0013, 0.3321, 0.5965], ["Si", 0.1668, 0.6667, 0.554], ["Si", 0.3337, 0.0002, 0.5544], ["Si", 0.1672, 0.1667, 0.5545], ["Si", 0.3331, 0.5, 0.5548], ["Si", 0.4995, 0.8331, 0.5544], ["Si", 0.5002, 0.3333, 0.5546], ["Si", 0.667, 0.6669, 0.5541], ["Si", 0.8333, 0.9997, 0.5542], ["Si", 0.667, 0.1667, 0.5545], ["Si", 0.833, 0.4995, 0.5541], ["Si", 0.9999, 0.8335, 0.5539], ["Si", 0.0002, 0.3328, 0.5543], ["C", 0.1667, 0.5, 0.5403], ["C", 0.3333, 0.8333, 0.5403], ["C", 0.1667, 1.0, 0.5403], ["C", 0.3333, 0.3333, 0.5403], ["C", 0.5, 0.6667, 0.5403], ["C", 0.5, 0.1667, 0.5403], ["C", 0.6667, 0.5, 0.5403], ["C", 0.8333, 0.8333, 0.5403], ["C", 0.6667, 1.0, 0.5403], ["C", 0.8333, 0.3333, 0.5403], ["C", 0.0, 0.6667, 0.5403], ["C", 0.0, 0.1667, 0.5403], ["Si", 0.1667, 0.5, 0.4981], ["Si", 0.3333, 0.8333, 0.4981], ["Si", 0.1667, 1.0, 0.4981], ["Si", 0.3333, 0.3333, 0.4981], ["Si", 0.5, 0.6667, 0.4981], ["Si", 0.5, 0.1667, 0.4981], ["Si", 0.6667, 0.5, 0.4981], ["Si", 0.8333, 0.8333, 0.4981], ["Si", 0.6667, 1.0, 0.4981], ["Si", 0.8333, 0.3333, 0.4981], ["Si", 0.0, 0.6667, 0.4981], ["Si", 0.0, 0.1667, 0.4981], ["C", 0.1667, 0.6667, 0.4841], ["C", 0.3333, 0.0, 0.4841], ["C", 0.1667, 0.1667, 0.4841], ["C", 0.3333, 0.5, 0.4841], ["C", 0.5, 0.8333, 0.4841], ["C", 0.5, 0.3333, 0.4841], ["C", 0.6667, 0.6667, 0.4841], ["C", 0.8333, 0.0, 0.4841], ["C", 0.6667, 0.1667, 0.4841], ["C", 0.8333, 0.5, 0.4841], ["C", 0.0, 0.8333, 0.4841], ["C", 0.0, 0.3333, 0.4841], ["Si", 0.1667, 0.6667, 0.442], ["Si", 0.3333, 0.0, 0.442], ["Si", 0.1667, 0.1667, 0.442], ["Si", 0.3333, 0.5, 0.442], ["Si", 0.5, 0.8333, 0.442], ["Si", 0.5, 0.3333, 0.442], ["Si", 0.6667, 0.6667, 0.442], ["Si", 0.8333, 0.0, 0.442], ["Si", 0.6667, 0.1667, 0.442], ["Si", 0.8333, 0.5, 0.442], ["Si", 0.0, 0.8333, 0.442], ["Si", 0.0, 0.3333, 0.442], ["C", 1.0, 0.5, 0.4281], ["C", 0.1667, 0.8333, 0.4281], ["C", 0.0, 0.0, 0.4281], ["C", 0.1667, 0.3333, 0.4281], ["C", 0.3333, 0.6667, 0.4281], ["C", 0.3333, 0.1667, 0.4281], ["C", 0.5, 0.5, 0.4281], ["C", 0.6667, 0.8333, 0.4281], ["C", 0.5, 1.0, 0.4281], ["C", 0.6667, 0.3333, 0.4281], ["C", 0.8333, 0.6667, 0.4281], ["C", 0.8333, 0.1667, 0.4281], ["Si", 1.0, 0.5, 0.386], ["Si", 0.1667, 0.8333, 0.386], ["Si", 0.0, 0.0, 0.386], ["Si", 0.1667, 0.3333, 0.386], ["Si", 0.3333, 0.6667, 0.386], ["Si", 0.3333, 0.1667, 0.386], ["Si", 0.5, 0.5, 0.386], ["Si", 0.6667, 0.8333, 0.386], ["Si", 0.5, 1.0, 0.386], ["Si", 0.6667, 0.3333, 0.386], ["Si", 0.8333, 0.6667, 0.386], ["Si", 0.8333, 0.1667, 0.386], ["C", 0.1667, 0.6667, 0.3719], ["C", 0.3333, 0.0, 0.3719], ["C", 0.1667, 0.1667, 0.3719], ["C", 0.3333, 0.5, 0.3719], ["C", 0.5, 0.8333, 0.3719], ["C", 0.5, 0.3333, 0.3719], ["C", 0.6667, 0.6667, 0.3719], ["C", 0.8333, 0.0, 0.3719], ["C", 0.6667, 0.1667, 0.3719], ["C", 0.8333, 0.5, 0.3719], ["C", 0.0, 0.8333, 0.3719], ["C", 0.0, 0.3333, 0.3719], ["H", 0.1667, 0.6667, 0.3481], ["H", 0.3333, 0.0, 0.3481], ["H", 0.1667, 0.1667, 0.3481], ["H", 0.3333, 0.5, 0.3481], ["H", 0.5, 0.8333, 0.3481], ["H", 0.5, 0.3333, 0.3481], ["H", 0.6667, 0.6667, 0.3481], ["H", 0.8333, 0.0, 0.3481], ["H", 0.6667, 0.1667, 0.3481], ["H", 0.8333, 0.5, 0.3481], ["H", 0.0, 0.8333, 0.3481], ["H", 0.0, 0.3333, 0.3481], ["Si", 0.0001, 0.4985, 0.0006], ["Si", 0.1677, 0.8457, 0.0011], ["Si", 0.9887, 0.9925, 0.0019], ["Si", 0.1596, 0.323, 0.0002], ["Si", 0.3294, 0.668, 0.0001], ["Si", 0.3417, 0.1701, 0.0003], ["Si", 0.498, 0.5003, 0.9987], ["Si", 0.6603, 0.8311, 0.9992], ["Si", 0.4998, 0.002, 0.9995], ["Si", 0.6699, 0.3331, 0.9989], ["Si", 0.8348, 0.6655, 0.9993], ["Si", 0.8298, 0.1626, 0.0002], ["C", 0.1645, 0.6708, 0.0132], ["C", 0.3366, 0.0039, 0.0148], ["C", 0.1656, 0.1603, 0.0135], ["C", 0.3289, 0.4975, 0.0125], ["C", 0.4965, 0.8324, 0.0138], ["C", 0.5041, 0.3376, 0.0135], ["C", 0.6659, 0.6657, 0.0126], ["C", 0.8265, 0.9967, 0.0148], ["C", 0.6659, 0.1669, 0.0139], ["C", 0.8338, 0.4993, 0.0136], ["C", 0.9963, 0.8314, 0.0151], ["C", 0.9985, 0.3311, 0.0141], ["Si", 0.1662, 0.6677, 0.0558], ["Si", 0.3341, 0.0009, 0.0563], ["Si", 0.1666, 0.1651, 0.0559], ["Si", 0.3326, 0.4996, 0.0555], ["Si", 0.4996, 0.8334, 0.0558], ["Si", 0.5013, 0.3343, 0.0558], ["Si", 0.6666, 0.6664, 0.0554], ["Si", 0.8314, 0.9991, 0.0563], ["Si", 0.6664, 0.1668, 0.0558], ["Si", 0.8331, 0.4997, 0.0558], ["Si", 0.999, 0.8326, 0.0565], ["Si", 0.9995, 0.3329, 0.056], ["C", 0.1667, 0.5, 0.07], ["C", 0.3333, 0.8333, 0.07], ["C", 0.1667, 1.0, 0.07], ["C", 0.3333, 0.3333, 0.07], ["C", 0.5, 0.6667, 0.07], ["C", 0.5, 0.1667, 0.07], ["C", 0.6667, 0.5, 0.07], ["C", 0.8333, 0.8333, 0.07], ["C", 0.6667, 1.0, 0.07], ["C", 0.8333, 0.3333, 0.07], ["C", 0.0, 0.6667, 0.07], ["C", 0.0, 0.1667, 0.07], ["Si", 0.1667, 0.5, 0.1121], ["Si", 0.3333, 0.8333, 0.1121], ["Si", 0.1667, 1.0, 0.1121], ["Si", 0.3333, 0.3333, 0.1121], ["Si", 0.5, 0.6667, 0.1121], ["Si", 0.5, 0.1667, 0.1121], ["Si", 0.6667, 0.5, 0.1121], ["Si", 0.8333, 0.8333, 0.1121], ["Si", 0.6667, 1.0, 0.1121], ["Si", 0.8333, 0.3333, 0.1121], ["Si", 0.0, 0.6667, 0.1121], ["Si", 0.0, 0.1667, 0.1121], ["C", 0.1667, 0.6667, 0.1262], ["C", 0.3333, 0.0, 0.1262], ["C", 0.1667, 0.1667, 0.1262], ["C", 0.3333, 0.5, 0.1262], ["C", 0.5, 0.8333, 0.1262], ["C", 0.5, 0.3333, 0.1262], ["C", 0.6667, 0.6667, 0.1262], ["C", 0.8333, 0.0, 0.1262], ["C", 0.6667, 0.1667, 0.1262], ["C", 0.8333, 0.5, 0.1262], ["C", 0.0, 0.8333, 0.1262], ["C", 0.0, 0.3333, 0.1262], ["Si", 0.1667, 0.6667, 0.1682], ["Si", 0.3333, 0.0, 0.1682], ["Si", 0.1667, 0.1667, 0.1682], ["Si", 0.3333, 0.5, 0.1682], ["Si", 0.5, 0.8333, 0.1682], ["Si", 0.5, 0.3333, 0.1682], ["Si", 0.6667, 0.6667, 0.1682], ["Si", 0.8333, 0.0, 0.1682], ["Si", 0.6667, 0.1667, 0.1682], ["Si", 0.8333, 0.5, 0.1682], ["Si", 0.0, 0.8333, 0.1682], ["Si", 0.0, 0.3333, 0.1682], ["C", 1.0, 0.5, 0.1821], ["C", 0.1667, 0.8333, 0.1821], ["C", 0.0, 0.0, 0.1821], ["C", 0.1667, 0.3333, 0.1821], ["C", 0.3333, 0.6667, 0.1821], ["C", 0.3333, 0.1667, 0.1821], ["C", 0.5, 0.5, 0.1821], ["C", 0.6667, 0.8333, 0.1821], ["C", 0.5, 1.0, 0.1821], ["C", 0.6667, 0.3333, 0.1821], ["C", 0.8333, 0.6667, 0.1821], ["C", 0.8333, 0.1667, 0.1821], ["Si", 1.0, 0.5, 0.2243], ["Si", 0.1667, 0.8333, 0.2243], ["Si", 0.0, 0.0, 0.2243], ["Si", 0.1667, 0.3333, 0.2243], ["Si", 0.3333, 0.6667, 0.2243], ["Si", 0.3333, 0.1667, 0.2243], ["Si", 0.5, 0.5, 0.2243], ["Si", 0.6667, 0.8333, 0.2243], ["Si", 0.5, 1.0, 0.2243], ["Si", 0.6667, 0.3333, 0.2243], ["Si", 0.8333, 0.6667, 0.2243], ["Si", 0.8333, 0.1667, 0.2243], ["C", 0.1667, 0.6667, 0.2383], ["C", 0.3333, 0.0, 0.2383], ["C", 0.1667, 0.1667, 0.2383], ["C", 0.3333, 0.5, 0.2383], ["C", 0.5, 0.8333, 0.2383], ["C", 0.5, 0.3333, 0.2383], ["C", 0.6667, 0.6667, 0.2383], ["C", 0.8333, 0.0, 0.2383], ["C", 0.6667, 0.1667, 0.2383], ["C", 0.8333, 0.5, 0.2383], ["C", 0.0, 0.8333, 0.2383], ["C", 0.0, 0.3333, 0.2383], ["H", 0.1667, 0.6667, 0.2621], ["H", 0.3333, 0.0, 0.2621], ["H", 0.1667, 0.1667, 0.2621], ["H", 0.3333, 0.5, 0.2621], ["H", 0.5, 0.8333, 0.2621], ["H", 0.5, 0.3333, 0.2621], ["H", 0.6667, 0.6667, 0.2621], ["H", 0.8333, 0.0, 0.2621], ["H", 0.6667, 0.1667, 0.2621], ["H", 0.8333, 0.5, 0.2621], ["H", 0.0, 0.8333, 0.2621], ["H", 0.0, 0.3333, 0.2621], ["O", 0.138, 0.9499, 0.7773], ["O", 0.7986, 0.149, 0.893], ["O", 0.6808, 0.3375, 0.9619], ["O", 0.1473, 0.2948, 0.964], ["Tb", 0.8302, 0.8242, 0.6754], ["B", 0.7701, 0.5523, 0.8977], ["O", 0.9638, 0.9766, 0.9656], ["Tb", 0.8247, 0.4452, 0.7332], ["Tb", 0.0235, 0.8656, 0.8614], ["O", 0.7993, 0.7828, 0.8422], ["O", 0.6537, 0.577, 0.8991], ["Tb", 0.47, 0.6464, 0.6768], ["O", 0.5742, 0.8325, 0.8005], ["O", 0.9725, 0.1302, 0.7807], ["O", 0.2914, 0.2951, 0.9089], ["O", 0.8361, 0.1595, 0.647], ["O", 0.3483, 0.1426, 0.7053], ["O", 0.2621, 0.9821, 0.823], ["Tb", 0.1759, 0.1616, 0.7996], ["O", 0.6738, 0.3349, 0.6474], ["Tb", 0.1894, 0.6243, 0.8729], ["O", 0.4883, 0.4949, 0.9615], ["O", 0.0532, 0.5226, 0.7135], ["Tb", 0.3263, 0.9626, 0.6776], ["O", 0.5427, 0.5229, 0.796], ["O", 0.3761, 0.7073, 0.8418], ["O", 0.3247, 0.6712, 0.648], ["O", 0.2485, 0.7911, 0.9069], ["O", 0.0255, 0.3951, 0.8448], ["Tb", 0.5261, 0.3579, 0.9323], ["O", 0.8414, 0.6456, 0.7079], ["B", 0.7202, 0.0074, 0.8849], ["O", 0.1575, 0.8184, 0.7117], ["O", 0.33, 0.8957, 0.7797], ["B", 0.7486, 0.1909, 0.7834], ["O", 0.0025, 0.5005, 0.6453], ["O", 0.6471, 0.0914, 0.7644], ["O", 0.2529, 0.3618, 0.773], ["O", 0.4017, 0.6422, 0.9], ["O", 0.1611, 0.5571, 0.7781], ["Tb", 0.9936, 0.3405, 0.677], ["Tb", 0.3687, 0.5869, 0.7989], ["Tb", 0.6247, 0.8661, 0.7509], ["O", 0.4603, 0.9299, 0.7144], ["O", 0.0859, 0.428, 0.9059], ["Tb", 0.4978, 0.3158, 0.8245], ["O", 0.6602, 0.8346, 0.7033], ["O", 0.8498, 0.6709, 0.9625], ["O", 0.7939, 0.2403, 0.7061], ["O", 0.3405, 0.1659, 0.648], ["O", 0.1586, 0.8311, 0.6458], ["O", 0.7464, 0.4451, 0.8263], ["Tb", 0.8169, 0.9799, 0.8139], ["O", 0.4131, 0.2222, 0.7811], ["O", 0.9997, 0.9973, 0.6466], ["Tb", 0.7679, 0.2847, 0.8561], ["O", 0.9891, 0.9717, 0.7064], ["Tb", 0.5706, 0.7135, 0.8677], ["Tb", 0.8121, 0.818, 0.9334], ["O", 0.7977, 0.8266, 0.7716], ["Tb", 0.0534, 0.3235, 0.7525], ["Tb", 0.1594, 0.104, 0.9403], ["O", 0.5146, 0.5101, 0.6467], ["Tb", 0.1296, 0.2735, 0.8689], ["Tb", 0.2458, 0.7115, 0.7401], ["Tb", 0.16, 0.1546, 0.6814], ["Tb", 0.6701, 0.0336, 0.6808], ["O", 0.1037, 0.2793, 0.7098], ["O", 0.8298, 0.159, 0.9642], ["Tb", 0.5252, 0.3464, 0.6783], ["O", 0.7406, 0.1509, 0.8128], ["O", 0.8466, 0.6689, 0.6457], ["Tb", 0.4606, 0.1107, 0.7445], ["O", 0.3063, 0.3451, 0.8368], ["O", 0.912, 0.6191, 0.7706], ["O", 0.0044, 0.4973, 0.9635], ["O", 0.3212, 0.6686, 0.963], ["O", 0.4971, 0.0031, 0.9635], ["O", 0.6592, 0.8323, 0.6466], ["O", 0.1678, 0.8777, 0.9651], ["Tb", 0.4775, 0.9506, 0.8247], ["O", 0.16, 0.3207, 0.6479], ["Tb", 0.974, 0.8299, 0.7416], ["Tb", 0.2787, 0.4757, 0.9343], ["Tb", 0.4671, 0.8427, 0.9328], ["Tb", 0.4518, 0.4285, 0.7486], ["Tb", 0.8618, 0.3144, 0.9334], ["O", 0.0633, 0.6931, 0.8427], ["Tb", 0.0106, 0.6585, 0.6764], ["O", 0.4279, 0.4583, 0.7023], ["O", 0.5064, 0.0028, 0.6474], ["O", 0.7411, 0.4086, 0.8993], ["Tb", 0.0648, 0.6964, 0.9375], ["O", 0.5934, 0.3448, 0.7297], ["O", 0.8519, 0.3271, 0.7741], ["B", 0.2393, 0.9378, 0.7939], ["O", 0.0165, 0.963, 0.9046], ["O", 0.6461, 0.823, 0.9627], ["O", 0.9084, 0.6682, 0.899], ["O", 0.4261, 0.6565, 0.7494], ["Tb", 0.7688, 0.6488, 0.8023], ["O", 0.6653, 0.9632, 0.8566], ["O", 0.5383, 0.1602, 0.8491], ["Tb", 0.989, 0.5246, 0.8085], ["O", 0.3642, 0.1858, 0.9636], ["O", 0.0315, 0.0729, 0.8412], ["O", 0.6788, 0.8914, 0.904]]}, "definitions": "The barrier for holes is the channel's valence edge less the insulator's, and that for electrons is the insulator's conduction edge less the channel's. By our own rule, the glass's valence edge passes over one filled level for every 20 anions, which in oxides usually puts it 0.2 to 0.7 eV under the highest, and with nitrogen can put it further. Its conduction edge passes over up to as many empty levels that are spread over fewer than ten atoms.", "run_times": ["r²SCAN and HSE06 on the channel's crystal in our DFT code (8 atoms): 8 s on 16 vCPUs (Intel Xeon).", "melt, quench and vibrations of the glass with PET-MAD, 6 runs (100 atoms): 2,449 to 4,213 s each on 4 vCPUs (AMD EPYC).", "r²SCAN relaxation of the glass in our DFT code, 6 runs (100 atoms): 281 to 670 s each on 16 vCPUs (Intel Xeon).", "levels of the glass in our DFT code, once with HSE06 and twice with dielectric-dependent PBE0, 6 runs (100 atoms): 306 to 444 s each on 16 vCPUs (Intel Xeon).", "melt and quench of the insulator on the channel with PET-MAD, 10 runs (275 atoms): 1,214 to 2,626 s each on 16 vCPUs (AMD EPYC).", "r²SCAN relaxation of the stack in our DFT code, 10 runs (371 atoms): 246 to 550 s each on 16 vCPUs (Intel Xeon)."]}